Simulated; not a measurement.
{"formula": "Ta3Pd7Au2", "space_group": "I4/mmm", "property": "orbital make-up of the electronic states", "method": {"name": "r²SCAN, with Löwdin's projections of the states", "program": "our DFT code", "known_error": "In our tests on 61 crystals, our DFT code and VASP agreed within 0.05 eV on a centre and 1 point on a share nine times in ten, but another choice of orbitals often changes a share by 10 to 60% of itself, and typically moves a centre by 0.1 eV, or by 0.3 for an early metal's d and 0.7 for a metal's p."}, "notes": ["Our DFT code projects the states on free atoms' orbitals, made orthogonal by Löwdin's method, and our own script averages over energy, so counts and shares are approximate.", "A shell's centre is the mean energy of the middle 80% of its filled states, over all its element's atoms, and its marks are the means around their 10% and 90% points. Its count includes its share of the bonds, so a formally empty shell has one too.", "Energies are from the Fermi level, and states are counted down to −12 eV, or −17 for Ta 5d. A shell may have gaps between its marks, so its centre is a mean and needn't be a level. Weight in a distant band can pull a mark far out, and the centre too.", "Densities of states are of both spins, and are converged to about 5%, except beside narrow peaks and in dips. Those at the Fermi level are averaged over about 0.1 eV, so beside a steep edge they take in its tail.", "The rest of the states lies in shells that aren't named, such as most elements' outer s, or in no orbital, as between the atoms. Most metals' empty p shells aren't projected on, so their neighbours' counts and shares take in part of that weight.", "These states are calculated without spin–orbit coupling, which would split Au 5d and Ta 5d."], "values": {"filled_shells": {"Ta 5d": {"electrons_per_atom": 3.8, "centre_eV": -3.26, "lower_mark_eV": -6.4, "upper_mark_eV": -0.5}, "Pd 4d": {"electrons_per_atom": 9.2, "centre_eV": -3.73, "lower_mark_eV": -5.9, "upper_mark_eV": -1.9}, "Au 5d": {"electrons_per_atom": 9.5, "centre_eV": -5.66, "lower_mark_eV": -6.8, "upper_mark_eV": -2.9}}, "states_at_the_fermi_level_per_eV_per_atom": 0.42, "mean_states_per_eV_per_atom_in_ranges_from_the_fermi_level": {"−1.5 to 0 eV": 0.43, "−0.3 to 0 eV": 0.4, "0 to 0.3 eV": 0.51, "0 to 1.5 eV": 0.74}, "shares_at_the_fermi_level_percent": {"Ta 5d": 60, "Pd 4d": 20, "Au 5d": 4, "the rest": 17}, "states_at_the_fermi_level_per_eV_per_atom_of_its_element": {"Ta 5d": 1.0, "Pd 4d": 0.14, "Au 5d": 0.099}}, "structure": {"cell": {"a": 3.938, "c": 24.121}, "sites": [["Ta", "2a", 0, 0, 0], ["Ta", "4e", 0, 0, 0.3344], ["Pd", "2b", 0, 0, 0.5], ["Pd", "4d", 0, 0.5, 0.25], ["Pd", "8g", 0, 0.5, 0.082], ["Au", "4e", 0, 0, 0.1662]], "relaxed_in": "r²SCAN", "starting_structure": "a calculated one, made by putting other elements into a structure from the Materials Project or the Crystallography Open Database and relaxing it with the learned potential PET-OMat"}, "ground_state": {"method": "r²SCAN", "program": "our DFT code", "energy_above_hull_meV_per_atom": 22, "magnetic_order": "none"}, "notes_on_the_results": {"notes": ["Within 1.5 eV of the Fermi level the density of states, per eV and atom and averaged over about 0.1 eV, is highest (1.07) at the upper end of that range. Within 1.5 eV of the Fermi level it is lowest (0.33) at −0.40 eV."]}, "run_times": {"this_property": ["Our DFT code, r²SCAN single point with density of states (12 atoms, 9×9×9 k-mesh, 17×17×17 k-mesh for the density of states): 4.4 min on 4 vCPUs (Intel Xeon 6975P-C)."]}}